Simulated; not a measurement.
{"formula": "V12ZnAl3", "space_group": "Pmmm", "property": "Bader charges", "method": {"name": "r²SCAN, with Bader's analysis of the density", "program": "our DFT code", "known_error": "In our tests on over 100 crystals, our DFT code's and VASP's mean charges of an element differed by 0.01 e in the median, and by about 0.3 e at most, in perchlorates, where our DFT code's match a calculation with all the electrons."}, "notes": ["Sites are numbered by element in the order of the structure's list, and are given only where an element's atoms differ by 0.05 e or more.", "A Bader charge is not an oxidation state: in a salt it's usually smaller, and in an alloy it also counts how the atoms share the space.", "Our own script averages the atoms' charges, and gives any maximum of the density on a bond between two like atoms of a non-metal or metalloid to those atoms.", "Electrons between the atoms, as in an electride, count as an atom's unless the density has a maximum there.", "The remaining notes are on the crystal's structure and ground state.", "r²SCAN can give a metal moments that are too large, or that the real one lacks, and can choose the wrong order."], "values": {"mean_charges_e": {"V": 0.19, "Zn": -1.13, "Al": -0.4}, "charges_of_unlike_sites_e": {"V1": 0.23, "V2": 0.15, "V3": 0.24, "V4": 0.16, "V5": 0.19, "Al1": -0.46, "Al2": -0.38}, "mean_basin_volumes_Å3": {"V": 13.2, "Zn": 16.4, "Al": 14.6}}, "structure": {"cell": {"a": 4.771, "b": 4.779, "c": 9.567}, "sites": [["V", "2i", 0.2492, 0, 0], ["V", "2j", 0.2495, 0, 0.5], ["V", "2r", 0, 0.5, 0.1234], ["V", "2r", 0, 0.5, 0.3712], ["V", "4v", 0.5, 0.2497, 0.2504], ["Zn", "1f", 0.5, 0.5, 0], ["Al", "1h", 0.5, 0.5, 0.5], ["Al", "2q", 0, 0, 0.2506]], "relaxed_in": "r²SCAN", "starting_structure": "a calculated one from the Alexandria database"}, "ground_state": {"method": "r²SCAN", "program": "our DFT code", "energy_above_hull_meV_per_atom": 92, "magnetic_order": "ferromagnetic"}, "run_times": {"this_property": ["Our DFT code, r²SCAN single point with Bader charges (16 atoms, 448 k-points, spin-polarised): 73 s on 16 vCPUs (AMD EPYC)."]}}